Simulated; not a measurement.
{"material": "amorphous SiO₂/largely crystalline HfO₂ with an oxide layer of 50% Be and 50% Zr", "family": "dipole layers between amorphous silica and largely crystalline hafnia", "design": {"dopant": "Zr", "codopant": "Be", "share": 50}, "added_cations_1e14_per_cm2": {"Be": 3.63, "Zr": 3.63}, "method": "Learned potentials made this structure. NEP89 quenched the two films, and PET-MAD relaxed them, and then, with every mass set to 25 u, melted the middle of the stack at 5000 K, held it at 3200 K for 4.5 ps, cooled it to 1400 K in 9 ps and then to 100 K, and relaxed it. r²SCAN at 500 eV (PAW, Γ point, dipole correction) then relaxed it for up to 12 steps, towards 0.12 eV/Å. Atoms tagged 0 stayed where the potentials put them, and those tagged 2 moved as one body. The undoped stacks' and crystalline oxides' values were calculated beforehand in the DFT code, with the same PAW files. A threshold shift is the vacuum step of a blank, which is the same stack with a layer of HfO₂, less this stack's.", "check_against_measurements": "This method missed its check: for six elements, differences between mean shifts were 0.32 V off, where 0.25 was allowed and predicting no change gives 0.44. That supports a large change's direction, and not its size. The other quantities are unchecked. No measured shift was compared for Be. No measured shift was compared for Zr.", "limits": "There is no silicon channel, gate metal or fixed charge, and the layer was put at the interface by hand. The potentials have no explicit long-range electrostatics. PET-MAD's energies favour large dipoles more than r²SCAN's do, so it probably exaggerates differences between layers. The slab's free faces can set its gap. The melt's height is fixed by an assumed volume for each oxide, which the added thickness mostly repeats.", "note": "This is one small glass. Its step scatters from glass to glass by 0.6 to 1.2 V, depending on the layer, so only the mean of many is a prediction. A state's shares are as the DFT code divides it among the atoms, and another division would give other shares.", "zero_of_the_shifts": "The blank only adds HfO₂ to HfO₂, which should shift nothing, yet its vacuum step lies 0.26 ± 0.05 V from that of the stack with no layer, for an unknown cause. So the zero of these shifts is unsure by about that much, and those from the blank were mostly more negative than the measured ones.", "threshold_shift_of_all_cells_V": {"mean": 0.034, "standard_error": 0.067, "cells": 128, "mean_from_the_stack_with_no_layer": 0.299}, "r2SCAN": {"vacuum_step_hafnia_less_silica_eV": -2.422, "slab_gap_eV": 4.169, "highest_filled_state_shares": {"O": 0.94, "Si": 0.03, "Hf": 0.0, "Be": 0.02, "Zr": 0.01}, "lowest_empty_state_shares": {"O": 0.4, "Si": 0.0, "Hf": 0.59, "Be": 0.0, "Zr": 0.02}, "threshold_shift_V": 0.804, "largest_force_left_eV_per_angstrom": 0.226, "dopants": {"Be": {"effective_coordination_number": 3.41, "oxygen_bond_angstrom": 1.593, "share_of_its_oxygens_on_Si": 0.25, "share_of_its_oxygens_on_Hf": 0.67}, "Zr": {"effective_coordination_number": 4.72, "oxygen_bond_angstrom": 2.059, "share_of_its_oxygens_on_Si": 0.42, "share_of_its_oxygens_on_Hf": 0.63}}, "Si_O_Si_bridges": 42, "oxygens_on_one_Si": 12, "O_O_bonds": 0}, "structure_from_the_learned_potentials": {"cell_angstrom": [10.5, 10.5, 28.0], "elements": "O O O O Si O Si O O O O O Si O O Si Si Si O Si Si O O O Si O Si O O Si O O O Si O O O O O Si Si O O Si O O O O O Si Si O O O O O O Si Si O Si O O O Si Si O O Si O O Si O O Hf Hf O O O O O O O O O Hf Hf O Hf O Hf Hf Hf Hf O O Hf O Hf O O O O O O O O Hf Hf O Hf Hf Hf O O O Hf O O O O O O Hf O Hf O O O O O O Hf Hf O O O Hf O O O O Hf Hf O O O O Be O Be O Be O O Be Zr Zr Zr Zr O O O O", "tags": "10110000110111101011100100001110110111110001000101110100000011100101001011211212112221121211122221221211121222221122222121121111121221211112221211111111111111111111", "positions_angstrom": [[4.293, 8.644, 9.867], [8.443, 6.073, 7.868], [6.01, 4.82, 12.838], [5.586, 9.7, 12.034], [9.724, 2.888, 8.35], [2.887, 0.908, 8.054], [4.263, 3.494, 7.022], [10.034, 6.24, 5.858], [0.882, 8.993, 10.134], [9.881, 0.072, 11.354], [4.219, 4.968, 6.355], [7.775, 5.351, 10.431], [3.424, 1.812, 9.352], [5.054, 6.173, 10.512], [9.618, 6.741, 10.384], [7.697, 0.242, 5.879], [1.413, 3.068, 11.564], [8.454, 5.959, 6.235], [7.968, 1.75, 11.824], [2.176, 5.757, 11.893], [4.89, 5.708, 12.075], [3.634, 6.554, 8.217], [2.22, 6.694, 6.052], [10.413, 2.547, 11.459], [1.938, 1.7, 6.968], [7.77, 4.581, 5.645], [6.352, 8.117, 6.139], [4.83, 7.526, 5.995], [7.696, 5.192, 15.128], [6.727, 8.928, 12.908], [9.818, 8.905, 15.207], [3.028, 2.708, 6.266], [8.909, 8.858, 9.035], [9.004, 5.606, 9.323], [8.655, 2.882, 7.162], [9.121, 1.806, 9.392], [4.576, 7.04, 12.95], [1.196, 4.649, 11.27], [2.361, 2.298, 10.486], [9.304, 1.523, 10.964], [7.491, 9.409, 8.522], [9.236, 10.458, 5.436], [0.541, 7.594, 7.953], [0.584, 9.506, 11.65], [6.641, 9.567, 5.407], [3.904, 3.24, 8.614], [10.012, 4.357, 8.984], [6.641, 9.897, 9.776], [6.643, 8.289, 7.722], [3.875, 7.063, 9.777], [9.028, 4.924, 14.159], [1.968, 9.995, 12.274], [7.672, 0.173, 7.514], [7.436, 7.71, 12.016], [0.144, 10.117, 7.721], [0.609, 8.67, 5.552], [5.844, 3.1, 6.851], [0.024, 8.908, 8.801], [0.727, 7.261, 6.353], [7.322, 1.73, 5.327], [8.393, 6.479, 11.494], [1.615, 6.359, 13.303], [2.55, 6.825, 10.714], [1.306, 0.767, 5.796], [0.179, 10.134, 6.09], [5.174, 9.887, 10.448], [0.671, 2.4, 7.768], [8.987, 5.834, 12.847], [3.73, 6.478, 6.619], [7.495, 7.1, 5.593], [4.477, 0.822, 10.111], [7.357, 3.101, 6.234], [7.584, 5.481, 18.673], [2.453, 1.639, 18.452], [7.506, 7.148, 22.245], [1.293, 3.614, 18.482], [9.159, 3.362, 13.895], [8.654, 1.898, 22.672], [8.291, 3.609, 17.139], [8.98, 3.649, 20.86], [4.56, 5.584, 15.318], [4.775, 0.008, 17.27], [3.404, 5.394, 22.67], [1.006, 3.645, 20.667], [0.967, 8.897, 22.625], [4.026, 1.963, 17.19], [8.092, 1.6, 13.773], [8.656, 8.896, 22.673], [6.667, 3.616, 18.559], [6.255, 3.65, 20.66], [6.442, 0.142, 18.548], [3.839, 5.477, 17.293], [1.306, 7.162, 18.455], [7.507, 3.648, 22.246], [3.41, 8.902, 22.669], [6.214, 8.899, 22.614], [4.846, 8.9, 21.139], [0.408, 3.0, 16.725], [10.098, 8.898, 21.15], [3.409, 1.898, 22.669], [2.256, 6.669, 16.463], [3.726, 3.648, 20.852], [2.615, 8.605, 14.606], [3.515, 4.857, 12.189], [7.909, 0.102, 17.029], [3.73, 7.149, 20.86], [10.367, 7.256, 17.049], [4.846, 1.9, 21.139], [7.509, 0.147, 22.246], [0.965, 1.9, 22.627], [10.097, 1.899, 21.152], [2.259, 3.647, 22.25], [9.185, 1.797, 17.31], [9.51, 1.224, 15.219], [8.979, 7.151, 20.854], [6.209, 5.399, 22.617], [2.259, 7.148, 22.25], [6.256, 7.147, 20.658], [1.008, 7.151, 20.666], [7.602, 8.897, 18.859], [3.729, 0.151, 20.853], [2.877, 3.748, 17.215], [10.416, 1.89, 19.009], [2.264, 0.148, 22.251], [1.793, 2.853, 13.13], [1.311, 0.028, 18.653], [5.432, 3.614, 16.883], [0.065, 0.002, 17.091], [5.185, 1.986, 18.993], [0.962, 5.402, 22.618], [1.184, 0.253, 14.625], [8.652, 5.401, 22.669], [4.843, 5.398, 21.141], [6.391, 7.232, 18.514], [6.213, 1.901, 22.613], [10.398, 8.859, 19.033], [10.361, 5.233, 18.705], [8.971, 5.572, 17.133], [2.392, 5.538, 18.825], [8.982, 0.148, 20.86], [1.008, 0.147, 20.67], [6.257, 0.147, 20.66], [9.025, 8.893, 17.375], [10.093, 5.401, 21.145], [6.462, 2.292, 14.541], [7.997, 9.899, 13.406], [7.81, 7.273, 16.952], [5.102, 5.462, 18.907], [2.092, 9.844, 13.765], [10.142, 5.539, 15.194], [10.421, 10.398, 15.453], [3.123, 1.837, 15.453], [9.315, 9.08, 13.726], [7.667, 1.845, 18.784], [10.379, 8.53, 12.784], [4.164, 9.01, 17.841], [1.294, 2.223, 14.899], [4.405, 7.616, 14.82], [5.996, 4.216, 14.745], [0.958, 7.26, 14.936], [4.791, 7.569, 17.079], [6.09, 8.547, 14.356], [2.514, 8.918, 18.254], [5.11, 8.9, 19.105]]}, "structure_after_r2SCAN": {"cell_angstrom": [10.5, 10.5, 28.0], "elements": "O O O O Si O Si O O O O O Si O O Si Si Si O Si Si O O O Si O Si O O Si O O O Si O O O O O Si Si O O Si O O O O O Si Si O O O O O O Si Si O Si O O O Si Si O O Si O O Si O O Hf Hf O O O O O O O O O Hf Hf O Hf O Hf Hf Hf Hf O O Hf O Hf O O O O O O O O Hf Hf O Hf Hf Hf O O O Hf O O O O O O Hf O Hf O O O O O O Hf Hf O O O Hf O O O O Hf Hf O O O O Be O Be O Be O O Be Zr Zr Zr Zr O O O O", "tags": "10110000110111101011100100001110110111110001000101110100000011100101001011211212112221121211122221221211121222221122222121121111121221211112221211111111111111111111", "positions_angstrom": [[4.354, 8.708, 9.806], [8.443, 6.073, 7.868], [6.19, 4.78, 12.609], [5.644, 9.727, 12.014], [9.724, 2.888, 8.35], [2.887, 0.908, 8.054], [4.263, 3.494, 7.022], [10.034, 6.24, 5.858], [0.952, 9.057, 10.074], [10.153, 0.222, 11.47], [4.219, 4.968, 6.355], [7.843, 5.362, 10.413], [3.413, 1.817, 9.338], [5.195, 6.221, 10.341], [9.688, 6.775, 10.29], [7.697, 0.242, 5.879], [1.397, 3.14, 11.461], [8.454, 5.959, 6.235], [8.003, 1.646, 11.779], [2.346, 5.74, 11.733], [5.062, 5.674, 11.876], [3.634, 6.554, 8.217], [2.22, 6.694, 6.052], [10.344, 2.745, 11.5], [1.938, 1.7, 6.968], [7.77, 4.581, 5.645], [6.352, 8.117, 6.139], [4.83, 7.526, 5.995], [7.804, 5.466, 15.054], [6.81, 8.92, 12.822], [10.058, 9.016, 15.018], [3.028, 2.708, 6.266], [8.911, 8.888, 9.078], [9.04, 5.614, 9.288], [8.655, 2.882, 7.162], [9.206, 1.78, 9.407], [4.749, 7.005, 12.758], [1.312, 4.706, 11.082], [2.275, 2.259, 10.421], [9.39, 1.564, 10.984], [7.491, 9.409, 8.522], [9.236, 10.458, 5.436], [0.541, 7.594, 7.953], [0.805, 9.568, 11.592], [6.641, 9.567, 5.407], [3.904, 3.24, 8.614], [10.012, 4.357, 8.984], [6.665, 9.954, 9.766], [6.643, 8.289, 7.722], [3.978, 7.126, 9.706], [9.036, 5.036, 14.045], [2.23, 9.993, 12.152], [7.672, 0.173, 7.514], [7.504, 7.732, 11.902], [0.144, 10.117, 7.721], [0.609, 8.67, 5.552], [5.844, 3.1, 6.851], [0.024, 8.908, 8.801], [0.727, 7.261, 6.353], [7.322, 1.73, 5.327], [8.48, 6.523, 11.405], [1.846, 6.279, 13.182], [2.676, 6.904, 10.665], [1.306, 0.767, 5.796], [0.179, 10.134, 6.09], [5.204, 9.944, 10.436], [0.671, 2.4, 7.768], [9.162, 5.948, 12.745], [3.73, 6.478, 6.619], [7.495, 7.1, 5.593], [4.483, 0.874, 10.131], [7.357, 3.101, 6.234], [7.953, 5.494, 18.438], [2.841, 1.601, 18.021], [7.918, 7.139, 21.938], [1.678, 3.593, 18.169], [8.566, 3.524, 13.77], [9.066, 1.889, 22.365], [8.601, 3.635, 16.85], [9.392, 3.64, 20.552], [4.857, 5.493, 15.024], [5.128, -0.026, 16.97], [3.816, 5.385, 22.363], [1.419, 3.636, 20.36], [1.38, 8.888, 22.318], [4.472, 1.933, 16.798], [8.106, 1.499, 13.719], [9.068, 8.887, 22.366], [7.027, 3.636, 18.274], [6.667, 3.641, 20.353], [6.799, 0.143, 18.246], [4.225, 5.385, 16.984], [1.707, 7.12, 18.118], [7.919, 3.639, 21.939], [3.822, 8.892, 22.362], [6.626, 8.89, 22.307], [5.258, 8.891, 20.832], [0.699, 3.039, 16.476], [10.51, 8.889, 20.843], [3.821, 1.889, 22.361], [2.601, 6.629, 16.158], [4.138, 3.639, 20.544], [2.768, 8.613, 14.442], [3.683, 4.822, 11.952], [8.234, 0.118, 16.749], [4.142, 7.14, 20.552], [10.726, 7.261, 16.74], [5.258, 1.891, 20.832], [7.922, 0.138, 21.939], [1.377, 1.89, 22.32], [10.509, 1.89, 20.844], [2.671, 3.638, 21.942], [9.512, 1.833, 17.056], [9.73, 1.335, 14.946], [9.391, 7.142, 20.547], [6.621, 5.39, 22.31], [2.671, 7.139, 21.943], [6.668, 7.138, 20.351], [1.42, 7.142, 20.358], [7.966, 8.929, 18.61], [4.141, 0.142, 20.545], [3.162, 3.69, 16.749], [10.817, 1.899, 18.729], [2.676, 0.138, 21.944], [1.861, 3.001, 13.013], [1.69, 0.024, 18.335], [5.751, 3.662, 16.642], [0.372, 0.077, 16.832], [5.556, 1.978, 18.671], [1.374, 5.393, 22.311], [1.506, 0.377, 14.49], [9.064, 5.392, 22.362], [5.255, 5.388, 20.834], [6.75, 7.234, 18.224], [6.625, 1.892, 22.306], [10.807, 8.849, 18.726], [10.756, 5.25, 18.426], [9.304, 5.597, 16.903], [2.779, 5.469, 18.501], [9.394, 0.139, 20.553], [1.42, 0.138, 20.363], [6.669, 0.138, 20.353], [9.385, 8.932, 17.133], [10.505, 5.392, 20.838], [6.47, 2.101, 14.559], [8.123, 9.842, 13.303], [8.191, 7.324, 16.748], [5.487, 5.423, 18.626], [2.368, 9.908, 13.643], [10.321, 5.422, 14.975], [10.676, 10.532, 15.198], [3.682, 1.779, 15.023], [9.486, 9.101, 13.57], [8.039, 1.855, 18.522], [10.612, 8.533, 12.689], [4.515, 8.989, 17.547], [1.832, 2.319, 14.808], [4.542, 7.518, 14.627], [6.36, 4.128, 14.481], [1.161, 7.294, 14.692], [5.1, 7.49, 16.838], [6.209, 8.517, 14.273], [2.885, 8.908, 17.938], [5.479, 8.898, 18.799]]}, "run_times": ["melt and quench of 2 cells with the learned potential PET-MAD, 64 runs (164 atoms): 2,131 to 5,766 s each on 4 vCPUs (AMD EPYC, Intel Xeon).", "r²SCAN relaxation, 128 runs (164 atoms): 101 to 643 s each on 16 vCPUs (AMD EPYC, Intel Xeon).", "HSE06 single point, 4 runs (164 atoms): 531 to 794 s each on 16 vCPUs (AMD EPYC, Intel Xeon)."]}